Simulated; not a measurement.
{"title": "F₂ replacing H on (*Ge)(*GeH)₂GeH, on Ge(110), with one H on each top Ge atom", "sort": "exchange of an end group", "process": "chemical etching, by neutral molecules or atoms in a vacuum, with no ions, light or solvent", "equation": "(*Ge)(*GeH)₂GeH + F₂(g) → (*Ge)(*GeH)₂GeF + HF(g)", "notation": "A star marks an atom that is bound to the rest of the solid, a dot a dangling bond, and (g) one molecule or atom in the gas.", "surface": "Ge(110), with one H on each top Ge atom.", "molecules": ["F₂, fluorine"], "series": [{"series": "A molecule breaks one of a surface atom's bonds (the proton's relay: none; the surface: Ge(110), with one H on each top Ge atom; the site: 1; the bond: to H; the atom's end groups: H; the atom's bonds to the solid: 3)", "what_changes": "the etchant", "here": "F₂"}, {"series": "A molecule breaks one of a surface atom's bonds (the etchant: F₂; the proton's relay: none; the atom's end groups: H; the atom's bonds to the solid: 3; the kind of bond: an end group's)", "what_changes": "the surface and its site", "here": "Ge(110), with one H on each top Ge atom; site 1; (*Ge)(*GeH)₂GeH; bond to H"}], "method": {"slab": "The slab was cut from the bulk crystal, with 5 atomic layers and an H-capped back. The lowest layer and its H are held. For this record DFT relaxed all but the 24 held atoms of the slab's 84 (Ge₆₀H₂₄), in a periodic cell of 12.00 by 11.31 Å at 90° (1.36 nm²) that is 25 Å high. The cell's sides and the held atoms' places were set beforehand, with our DFT code, another plane-wave PAW code.", "dft": "Plane-wave PAW DFT in VASP 6.6.1, with a cutoff of 500 eV, a 2×2 mesh of k-points shifted from Γ by 0.5 and 0.5 of a step, Gaussian smearing of 0.01 eV and a dipole correction. Each gas is one molecule in a box, at the same cutoff. The PAW datasets are VASP's F_GW_new, Ge_GW, Ge_d and H_GW, whose projectors are applied in real space on slabs. Of an element's two, the one with the d shell as valence is for its atoms in the bonds that the search named, those that leave, those bound to N, O or F before the step, and a gas's. Structures were converged on r²SCAN+rVV10's own forces, to 0.03 eV/Å unless a doubt says otherwise, by our optimiser, in which a learned potential only chooses the next point. Each energy is then a single point from a fresh start, with its total moment held at a whole number. Where a closed shell on a slab had orbitals that polarise easily, or a narrow gap, a start with opposed moments was tried too, and a triplet if that won, if the gap was narrow or, in r²SCAN+rVV10, if one atom had filled and empty levels close together. A molecule with a small gap was tried at other total moments. Other methods began from r²SCAN+rVV10's moments, and on a slab kept an open shell's total. The lowest state is given, and that search can miss a lower one. The values in HSE06-D3(BJ), rev-vdW-DF2 and RPBE are such single points on r²SCAN+rVV10's structures, and not those methods' own minima or saddles. RPBE has no dispersion term, so can put a state that dispersion binds, as it does a large adsorbed molecule, far too high. Short launches in RPBE start each run, seed its spins, and print the charges of r²SCAN+rVV10's orbitals, which they then hold still. Their energies and forces, of which VASP can warn, aren't used. HSE06's exact exchange is on VASP's coarser grid (PRECFOCK = Fast), which by an estimate puts about 1% of such cases off by 0.02 to 0.05 eV, or over 10% of a small value.", "search": "Paths were searched with the potential PET-MAD (PET-MAD-S 1.6, learned from r²SCAN without spin), with D3(BJ) added. From 1 choice of reacting atoms it relaxed 80 poses with the bonds half made, tried to climb from 16 of them to saddles, and drove the bonds from 26 other starts, and found 1 path. One of the lowest paths was then tried in DFT. A path, or another reaction altogether, may exist. Beside those counts, a second search from 40 new starts, with another learned potential, offered DFT no further path. Paths that begin after some other reaction were refused. That was so for 4 of the first search's tries, so another reaction may come first. The lowest product was also sought by a second search, from new starts. A further try sought open lines along which to lead the etchant to the bond, but none looked promising in PET-MAD, so DFT followed none.", "zero_point_terms": "They are harmonic, from the vibrations of 9 atoms at and around the reacting bonds, with all the others held. DFT's are from central differences of 0.03 Å, which soften the turning of an X–H, so that a free H₂'s or HF's reads up to about 200i cm⁻¹. "}, "known_errors": ["Where 17 saddles from the same search were set against experiments, mostly for small molecules on silicon and metals, r²SCAN+rVV10's energy from the gas was off by 0.38 eV on average (70% of their mean size), and too low in 16. Against seven measured activation energies of eliminations from silanes, halodisilanes and germanes in the gas, r²SCAN+rVV10 with zero-point terms was off by 0.18 eV on average (8%), and missed our mark on the changes between like reactions (0.28 eV off, or about 100% of their mean size). On those molecules ωB97M-V (7%) and CCSD(T) (5%) met our marks. The highest step of one atom's removal didn't predict the measured activation energies of eight whole etches of Si and SiO₂, and missed our mark. Three of those, all by halogens or their atoms, had a stage for which no path to a stable product was found, and the other five were off by 0.8 eV on average (about 80%). These checks, and any counts of repeated searches, are from calculations in our DFT code, another code. The quickest 26 of 28 steps that were searched afresh in both codes had the same sort of outcome, though in one a search found only a part of the path. Their r²SCAN+rVV10 barriers and other energies differed by a mean 0.018 eV (under 2%), and by at most 0.05 eV but for two reaction energies (0.13 and 0.28 eV), whose searches probably found different products. The other 2 weren't compared.", "In a random 44 steps with a whole barrier, a harder search from another seed moved that by a mean 0.04 eV (3%), and lowered no highest saddle by over 0.05 eV, but in two it found only a barrier 0.3 or 0.5 eV (5 or 48%) higher. Of eight with a partial or stray path, it lowered one by 1.05 eV (75% of those barriers' mean). Of 11 with no barrier, it gave a saddle in one. ", "Energies are electronic ones, extrapolated to no smearing, with no zero-point, thermal or entropy terms and no spin–orbit coupling. They hold for this slab and coverage, and the slab's size wasn't varied for this case."], "doubts": ["In this step both of the molecule's halves form new bonds. A step in which one atom is taken and the rest escapes as a radical wasn't searched, and may be easier."], "reacting_bonds": {"mechanism_searched": "The reacting Ge atom gains F, and the H atom from which it parts gains F.", "where_the_product's_search_began": "directly", "bonds_to_form": ["Ge49–F85", "H73–F86"], "bonds_to_break": ["F85–F86", "Ge49–H73"]}, "outcome": "No path for this step was found, so the barrier is unknown. The search ended thus: “It reacted in another way first.” The product is the lowest that a separate search with the potential found, relaxed by DFT.", "values": [{"quantity": "barrier", "definition": "No path was found.", "eV": null}, {"quantity": "reaction energy", "definition": "The energy of the products apart less that of the reactants apart. It's negative where the step releases energy.", "eV": {"r²SCAN+rVV10": -6.06, "HSE06-D3(BJ)": -6.06, "rev-vdW-DF2": -5.87, "RPBE": -5.74}, "agreement": "The slab's 3 methods with dispersion agree on the sign, and span 0.19 eV, or 3% of r²SCAN+rVV10's value. RPBE, without dispersion, has the same sign as r²SCAN+rVV10.", "zero_point_term_to_add_eV": {"r²SCAN+rVV10": 0.04}}], "states": {"about": "All of these are r²SCAN+rVV10's, unless a key names another method. An atom's number is its place in the cell, and a bonded neighbour is any atom within about 1.3 times the sum of the covalent radii, which at a saddle can be a mere contact. Stiff vibrations are the harmonic ones above 1300 cm⁻¹, of the atoms around the reacting bonds alone. A slab's gap and edges are those of the whole thin slab at its k-points, surface states and underside included, so they aren't the material's own. Those points omit Γ, so they can overstate even the slab's gap, and serve only to compare states. Where a molecule has no bound empty level, its LUMO is a state of its box. The dipole is the whole cell's, and is positive where its positive end is on top. Bader's charges are left out where their basins were doubtful, and on a slab with covalent bonds between like atoms, where their signs can mislead. Hirshfeld's are on another scale, and are usually several times smaller. ", "in_order": [{"state": "the surface before the step", "is": "a minimum", "lengths_Å": {"Ge49–H73": 1.54}, "stiff_vibrations_per_cm": [2040, 2063, 2066], "bonded_neighbours_Å": {"Ge49": "H73 1.54, Ge55 2.43, Ge57 2.43, Ge45 2.44", "H73": "Ge49 1.54"}, "hirshfeld_charges_e": {"Ge49": 0.06, "H73": -0.06}, "gap_eV": {"r²SCAN+rVV10": 2.13, "HSE06-D3(BJ)": 2.47}, "band_edges_from_the_vacuum_eV": {"r²SCAN+rVV10": {"highest_filled": -4.97, "lowest_empty": -2.84}, "HSE06-D3(BJ)": {"highest_filled": -5.13, "lowest_empty": -2.66}}, "dipole_e_Å": 0.0}, {"state": "the arriving gas", "is": "a molecule of F₂", "lengths_Å": {"F85–F86": 1.4}, "bonded_neighbours_Å": {"F85": "F86 1.40", "F86": "F85 1.40"}, "hirshfeld_charges_e": {"F85": 0.0, "F86": 0.0}, "homo_lumo_gap_eV": {"r²SCAN+rVV10": 4.66, "HSE06-D3(BJ)": 7.13}}, {"state": "the surface after the step", "is": "a minimum", "lengths_Å": {"Ge49–F85": 1.78}, "stiff_vibrations_per_cm": [2069, 2073], "bonded_neighbours_Å": {"Ge49": "F85 1.78, Ge45 2.44, Ge57 2.44, Ge55 2.44", "F85": "Ge49 1.78"}, "hirshfeld_charges_e": {"Ge49": 0.18, "F85": -0.25}, "gap_eV": {"r²SCAN+rVV10": 2.13, "HSE06-D3(BJ)": 2.47}, "band_edges_from_the_vacuum_eV": {"r²SCAN+rVV10": {"highest_filled": -5.18, "lowest_empty": -3.05}, "HSE06-D3(BJ)": {"highest_filled": -5.36, "lowest_empty": -2.89}}, "dipole_e_Å": -0.17}, {"state": "the leaving gas", "is": "a molecule of HF", "lengths_Å": {"H73–F86": 0.92}, "stiff_vibrations_per_cm": [4049], "bonded_neighbours_Å": {"H73": "F86 0.92", "F86": "H73 0.92"}, "hirshfeld_charges_e": {"H73": 0.22, "F86": -0.22}, "homo_lumo_gap_eV": {"r²SCAN+rVV10": 9.72, "HSE06-D3(BJ)": 10.73}}]}, "structures": {"about": "Positions in Å of the reacting groups and the atoms that hold them, with the vacuum along +z. The minima and saddles are r²SCAN+rVV10's. The slab is periodic in its plane, so two bonded atoms may be printed a cell apart.", "the surface before the step": "Ge45 5.99 0.00 13.23; Ge49 5.99 1.43 15.21; Ge55 4.00 2.82 15.22; Ge57 7.99 2.81 15.21; H73 6.00 0.53 16.46", "the surface after the step": "Ge45 6.00 -0.02 13.20; Ge49 6.00 1.47 15.13; Ge55 3.97 2.82 15.23; Ge57 8.02 2.82 15.22; F85 6.00 0.39 16.54"}, "run_times": ["search for the step's paths with the learned potential PET-MAD and D3(BJ), 2 runs (86 atoms): 943 to 4,069 s each on 16 vCPUs (AMD EPYC).", "starts for a second search with the learned potential PET-MAD and D3(BJ), 2 runs (86 atoms): 192 to 238 s each on 8 vCPUs (AMD EPYC, Intel Xeon).", "searches for saddles and their ends with a learned potential, and not DFT, 2 runs (86 atoms): 193 to 268 s each on one shared H100.", "search for the lowest product with the learned potential PET-MAD and D3(BJ) (86 atoms): 88 s on 16 vCPUs (Intel Xeon).", "first guesses at the step's saddles with the learned potential PET-MAD and D3(BJ) (86 atoms): 268 s on 16 vCPUs (Intel Xeon).", "relaxations with a learned potential, and not DFT (84 atoms): 14 s on one shared H100.", "checks of the proposed structures with the learned potential PET-MAD and D3(BJ) (86 atoms): 17 s on 8 vCPUs (Intel Xeon).", "single points of a molecule or a capped cluster in HSE06-D3(BJ), ωB97M-V, r²SCAN+rVV10, in a triple-zeta basis, in PySCF, 2 runs (32 to 34 atoms): 431 to 516 s each on 32 vCPUs (AMD EPYC, Intel Xeon).", "single points of a molecule or a capped cluster in HSE06-D3(BJ), ωB97M-V, r²SCAN+rVV10, in a triple-zeta basis, in PySCF (2 atoms): 13 s on 8 vCPUs (AMD EPYC).", "search for open lines to the bond with the learned potential PET-MAD and D3(BJ) (86 atoms): 423 s on 16 vCPUs (AMD EPYC)."]}